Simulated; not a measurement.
{"formula": "Eu2MgReO6", "space_group": "P2_1/c", "property": "relaxed structure and formation energy", "method": {"name": "r²SCAN", "program": "dft", "known_error": "On oxides and halides in our tests, it missed measured formation enthalpies by 0.07 eV per atom and volumes by 1% on average. Its competing phases and elements may have used any of our builds. Put on one zero, their energies agreed within 0.13 meV per atom in nine of ten, but about one magnetic run in fifty ended in another state."}, "notes": ["A learned potential took the relaxation's first steps, and DFT finished it. No distortion of lower symmetry was looked for, except any that an order of spins or orbitals brings, so the crystal may be unstable against one.", "The values with spin–orbit coupling rest on a further run, with no atom moved and the spins started along c. All the others leave it out.", "The hull is built from a list of measured and predicted phases of these elements, in the same method. Most of those were relaxed by a learned potential and then loosely by DFT, which in a few left the potential's cell as it was.", "In our tests the cohesive energies of 22 transition metals missed by 0.4 eV per atom on average, and a compound carries its elements' errors in proportion.", "A label such as O1 counts that element's sites, in the structure's order.", "r²SCAN can make the volume of a compound of divalent Eu 5% too small.", "The magnetic orders were compared without spin–orbit coupling, which is strong on Re, and can change which is lowest.", "r²SCAN can give a metal moments that are too large, or that the real one lacks, and can choose the wrong order."], "caution": "Some of these results are doubtful; see the notes after them.", "structure": {"cell": {"a": 5.515, "b": 5.591, "c": 9.588, "beta": 125.27}, "sites": [["Eu", "4e", 0.2426, 0.0387, 0.7497], ["Mg", "2a", 0, 0, 0], ["Re", "2d", 0.5, 0, 0.5], ["O", "4e", 0.1802, 0.2024, 0.4619], ["O", "4e", 0.256, 0.715, 0.4593], ["O", "4e", 0.3318, 0.0189, 0.2563]], "relaxed_in": "r²SCAN", "before_relaxation": {"source": "a guess, made by putting other elements into another crystal's structure, and relaxing or resizing it with learned potentials", "space_group": "P2_1/c", "cell": {"a": 5.509, "b": 5.623, "c": 9.566, "beta": 125.12}, "sites": [["Eu", "4e", 0.2393, 0.0457, 0.7489], ["Mg", "2a", 0, 0, 0], ["Re", "2d", 0.5, 0, 0.5], ["O", "4e", 0.1716, 0.2027, 0.4586], ["O", "4e", 0.2548, 0.714, 0.4558], ["O", "4e", 0.3356, 0.0199, 0.2548]]}}, "values": {"formation_energy_eV_per_atom": -2.769, "energy_above_hull_meV_per_atom": 0, "cohesive_energy_eV_per_atom": 5.84, "band_gap_eV": 0.0, "states_at_fermi_level_per_eV_per_atom": 0.72, "unenhanced_sommerfeld_coefficient_mJ_per_K2_per_mol_of_atoms": 1.69, "density_g_per_cm3": 8.4, "volume_Å3_per_atom": 12.07, "magnetic_order": "ferromagnetic", "kind_of_order_is_decided_in_this_method": true, "net_moment_μB_per_formula_unit": 15.0, "formation_energy_with_spin_orbit_eV_per_atom": -2.773, "band_gap_with_spin_orbit_eV": 0.0, "states_at_fermi_level_with_spin_orbit_per_eV_per_atom": 0.73, "dimensions_of_bonding": 3, "is_polar": false, "nearest_neighbours_Å": {"Re–O": 1.94, "Mg–O": 2.05, "Eu–O": 2.4}, "neighbours": {"Eu": "10 O (8 at 2.40 to 2.74 and 2 at 3.15 Å) [2 more O at 3.34 to 3.36 Å]", "Mg": "6 O (2 at 2.05, 2 at 2.06 and 2 at 2.08 Å) [MgO₆ octahedron]", "Re": "6 O (2 at 1.94, 2 at 1.96 and 2 at 1.97 Å) [ReO₆ octahedron]", "O1": "1 Re at 1.94 Å, 1 Mg at 2.08 Å and 3 Eu (1 at 2.43, 1 at 2.68 and 1 at 2.73 Å)", "O2": "1 Re at 1.97 Å, 1 Mg at 2.06 Å and 3 Eu (1 at 2.43, 1 at 2.67 and 1 at 2.74 Å)", "O3": "1 Re at 1.96 Å, 1 Mg at 2.05 Å and 4 Eu (1 at 2.40, 1 at 2.52 and 2 at 3.15 Å)"}, "shortest_distances_of_other_pairs_Å": {"Eu–Mg": 3.24, "Eu–Re": 3.24, "Eu–Eu": 3.87, "Mg–Re": 3.91}, "lowest_mixture_of_other_formulas": [{"formula": "Eu5Re2O12", "space_group": "C2/m", "share_of_atoms": 0.633, "formation_energy_eV_per_atom": -2.766, "structure_is_by_analogy": true}, {"formula": "MgO", "space_group": "Fm-3m", "share_of_atoms": 0.2, "formation_energy_eV_per_atom": -2.973, "structure_is_from": "the Materials Project"}, {"formula": "Eu3Re2O9", "space_group": "P-1", "share_of_atoms": 0.156, "formation_energy_eV_per_atom": -2.595, "structure_is_by_analogy": true}, {"formula": "Re", "share_of_atoms": 0.011}], "energy_above_that_mixture_meV_per_atom": -19}, "notes_on_the_results": {"notes": ["The states at the Fermi level are averaged over about 0.1 eV. Its bands overlap so little that this average may be what gives it most of them, so they and the Sommerfeld coefficient are only rough.", "Through its 10 O, Eu shares faces with 2 Eu, 2 Mg and 2 Re, edges with 4 Eu, 2 Mg and 2 Re, and corners with 8 Eu. Through its 6 O, Mg shares faces with 4 Eu, edges with 4 Eu, and corners with 6 Re. Through its 6 O, Re shares faces with 4 Eu, edges with 4 Eu, and corners with 6 Mg.", "The formation energy is relative to distorted bcc Eu (antiferromagnetic in r²SCAN), hcp Mg, hcp Re and O₂ molecules.", "Learned potentials relaxed some other structures of this formula and put them higher, and DFT didn't calculate them, so one may still be lower. The nearest are in space groups I4/m and Fm-3m, and are estimated to lie about 20 and 60 meV per atom higher.", "The relaxed crystal is itself among the listed phases, one built by analogy with a form of Ca₂MgReO₆.", "It has no gap, as the valence and conduction bands overlap, by at least 0.05 eV. r²SCAN puts europium's filled 4f states too high, which often closes a gap, and then makes its magnetic order unreliable. In that functional the crystal's electrons nearly fill whole bands, so the real one may well be a semiconductor."]}, "run_times": {"relaxation_and_ground_state": ["The learned potential PET-OMat, first guess at the structure, which DFT may not use (20 atoms): 9 s on 4 vCPUs (AMD EPYC).", "r²SCAN single point (20 atoms, 36 k-points, spin-polarised): 16 s on 4 vCPUs (AMD EPYC).", "r²SCAN single point, 19 runs (spin-polarised): from 7 s (20 atoms, 72 k-points, light settings) to 6.4 min (80 atoms, 128 k-points) on 16 vCPUs, summing to 19 min.", "r²SCAN relaxation, 4 runs (spin-polarised, 7 steps): from 25 s (20 atoms, 150 k-points) to 5.7 min (80 atoms, 48 k-points) on 16 vCPUs, summing to 9.1 min.", "r²SCAN single point with band energies, 2 runs (20 atoms, 512 k-points, spin-polarised): 54 s (bands at 276 k-points) and 94 s (bands at 23 k-points) on 16 vCPUs.", "r²SCAN single point with density of states (20 atoms, 72 k-points, 576-point k-mesh for the density of states, spin-polarised): 63 s on 16 vCPUs (Intel Xeon).", "r²SCAN+SOC single point with density of states (20 atoms, 72 k-points, 576-point k-mesh for the density of states): 2.9 min on 16 vCPUs (Intel Xeon).", "Together these used 9.2 vCPU-hours."]}}